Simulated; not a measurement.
{"formula": "LaAgAu4Ga2", "space_group": "R-3m", "property": "relaxed structure and formation energy", "method": {"name": "r²SCAN", "program": "dft", "known_error": "On alloys and other crystals with few anions or none in our tests, it missed measured formation enthalpies by 0.05 eV per atom and volumes by 1.5% on average. Its competing phases and elements may have used any of our builds. Put on one zero, their energies agreed within 0.13 meV per atom in nine of ten, but about one magnetic run in fifty ended in another state."}, "notes": ["A learned potential took the relaxation's first steps, and DFT finished it. No distortion of lower symmetry was looked for, except any that an order of spins or orbitals brings, so the crystal may be unstable against one.", "The values with spin–orbit coupling rest on a further run, with no atom moved. All the others leave it out.", "The hull is built from a list of measured and predicted phases of these elements, in the same method. Most of those were relaxed by a learned potential and then loosely by DFT, which in a few left the potential's cell as it was.", "In our tests the cohesive energies of 22 transition metals missed by 0.4 eV per atom on average, and a compound carries its elements' errors in proportion.", "The states at the Fermi level are averaged over about 0.1 eV.", "A label such as Au1 counts that element's sites, in the structure's order.", "The formation energy is relative to double hcp La, fcc Ag, fcc Au and α-Ga.", "Our list of phases has no other structure of this formula, so none was compared."], "values": {"formation_energy_eV_per_atom": -0.416, "energy_above_hull_meV_per_atom": 96, "cohesive_energy_eV_per_atom": 3.69, "band_gap_eV": 0.0, "states_at_fermi_level_per_eV_per_atom": 0.32, "unenhanced_sommerfeld_coefficient_mJ_per_K2_per_mol_of_atoms": 0.75, "density_g_per_cm3": 12.12, "volume_Å3_per_atom": 20.1, "magnetic_order": "none", "formation_energy_with_spin_orbit_eV_per_atom": -0.42, "band_gap_with_spin_orbit_eV": 0.0, "states_at_fermi_level_with_spin_orbit_per_eV_per_atom": 0.33, "dimensions_of_bonding": 3, "is_polar": false, "nearest_neighbours_Å": {"Au–Ga": 2.69, "Ag–Au": 2.81, "La–Au": 3.14}, "neighbours": {"La": "8 Au (6 at 3.14 and 2 at 3.56 Å)", "Ag": "8 Au (6 at 2.81 and 2 at 2.89 Å) and 6 Ga at 3.30 Å", "Au1": "4 Ga (3 at 2.73 and 1 at 3.23 Å), 3 Ag at 2.81 Å, 6 Au (3 at 3.11 and 3 at 3.44 Å) and 1 La at 3.56 Å", "Au2": "3 Ga at 2.69 Å, 1 Ag at 2.89 Å, 3 Au at 3.11 Å and 3 La at 3.14 Å", "Ga": "7 Au (3 at 2.69, 3 at 2.73 and 1 at 3.23 Å) and 3 Ag at 3.30 Å"}, "shortest_distances_of_other_pairs_Å": {"La–Ga": 3.67}, "lowest_mixture_of_other_formulas": [{"formula": "LaAu3Ga3", "space_group": "Pmmn", "share_of_atoms": 0.583, "formation_energy_eV_per_atom": -0.613, "structure_is_by_analogy": true}, {"formula": "La14Au51", "space_group": "P-6", "share_of_atoms": 0.194, "formation_energy_eV_per_atom": -0.712, "structure_is_from": "the Materials Project"}, {"formula": "Ag4Au3", "space_group": "Immm", "share_of_atoms": 0.188, "formation_energy_eV_per_atom": -0.074, "structure_is_from": "Alexandria"}, {"formula": "AgAu", "space_group": "P4/mmm", "share_of_atoms": 0.036, "formation_energy_eV_per_atom": -0.079, "structure_is_by_analogy": true}], "energy_above_that_mixture_meV_per_atom": 96}, "structure": {"cell": {"a": 4.444, "c": 28.209}, "sites": [["La", "3a", 0, 0, 0], ["Ag", "3b", 0, 0, 0.5], ["Au", "6c", 0, 0, 0.1261], ["Au", "6c", 0, 0, 0.3974], ["Ga", "6c", 0, 0, 0.2405]], "relaxed_in": "r²SCAN", "before_relaxation": {"source": "a calculated one from the Alexandria database", "space_group": "R-3m", "cell": {"a": 4.54, "c": 27.686}, "sites": [["La", "3a", 0, 0, 0], ["Ag", "3b", 0, 0, 0.5], ["Au", "6c", 0, 0, 0.126], ["Au", "6c", 0, 0, 0.3958], ["Ga", "6c", 0, 0, 0.242]]}}, "notes_on_the_results": {"notes": ["No lower state came from starting with parallel spins."]}, "run_times": {"relaxation_and_ground_state": ["The learned potential PET-MAD, first guess at the structure, which DFT may not use (8 atoms): 10 s on 4 vCPUs (AMD EPYC).", "r²SCAN single point, 5 runs (8 atoms): from 7 s (256 k-points, light settings) to 28 s (722 k-points) on 4 vCPUs, summing to 84 s.", "r²SCAN relaxation, 2 runs (8 atoms): 8 s (338 k-points, 5 steps) and 13 s (722 k-points, 4 steps) on 16 vCPUs (Intel Xeon).", "r²SCAN single point with band energies (8 atoms, 338 k-points, bands at 156 k-points): 7 s on 16 vCPUs (AMD EPYC).", "r²SCAN single point with density of states (8 atoms, 121 k-points, 968-point k-mesh for the density of states): 26 s on 4 vCPUs (Intel Xeon).", "r²SCAN+SOC single point with density of states (8 atoms, 121 k-points, 968-point k-mesh for the density of states): 14 s on 16 vCPUs (Intel Xeon).", "Together these used 19 vCPU-minutes."]}}